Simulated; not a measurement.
{"material": "amorphous Mg₀.₇Si₀.₃O₀.₉₅N₀.₂₄ on GaN", "family": "amorphous insulators on GaN and silicon carbide", "design": {"channel": "GaN", "host": "Mg", "guest": "Si", "share": 0.3, "nitrogen": 0.2}, "what": "one periodic stack of amorphous Mg₀.₇Si₀.₃O₀.₉₅N₀.₂₄ and GaN(0001), with two interfaces", "formula": "Ga120Mg44H18N136O67Si19", "method": "Quenched from the melt with the learned potential PET-MAD, and partly relaxed in r²SCAN with the channel's inner planes held. The barriers use this stack's line-up, HSE06 edges for the channel, and dielectric-dependent PBE0 edges for the vibrating glass. The channel is two mirrored halves, whose backs are capped with hydrogen and face each other across a gap.", "check_against_measurements": {"summary": "Barriers for holes were compared with 18 photoemission values from three groups, mostly of simple oxides on GaN. A change of insulator within one group's values was 0.63 eV off, against 1.03 eV for predicting no change, but among the metal oxides alone it was hardly better than predicting no change. Barriers for electrons failed the same check (1.6 eV off, no better than no change), and oxynitrides, the interface's own dipole and the other properties are unchecked.", "properties": {"barrier for holes": {"bar": "missed, with an error in a change of 0.63 eV, where 0.5 was allowed and predicting no change gives 1.03", "least_change_taken_as_resolved": "0.65 eV"}}, "failed": {"barrier for electrons": "an error in a change of 1.63 eV, against a bar of 0.50 and 1.60 for predicting no change"}}, "known_limit": "Against 12 measured cases on GaN and SiC, ten of this method's conduction edges were within about 0.8 eV, as often high as low. MgO's was about 3 eV too low, and that of an oxide of Al and Ti 1.5 eV too high. So a change in the barrier for electrons between insulators was no better than predicting none.", "caveats": ["By our own rule, a cell is partly crystallised if its cations' strongest Bragg peak is over half a perfect crystal's. Glassy ones have 0.15 to 0.4 of it, and some lie between.", "The hybrid's gaps of these glasses can miss those of real films by about 2 eV either way. Silica's is 9.9 eV against a measured 8.9 (Afanas'ev and Stesmans, 2000), and MgO's barriers on GaN are 2.3 eV for holes and 0.1 for electrons, against a measured 1.2 and 2.8 (Supardan and colleagues, 2019)."], "why_null": "On GaN, this method put the conduction edge about 3 eV too low for MgO, and 1.5 eV too high for an oxide of Al and Ti, so it gives no barrier for electrons for insulators like those.", "against_photoemission": "This very pair wasn't compared. In the check's MgO on GaN, the insulator's conduction edge over the channel's valence edge is 2.91 eV below one group's measured value, and the barrier for holes is 1.12 eV above one group's measured value. Nitrogen moves the valence edge, and this design may miss by another amount.", "quench_ps": 13.8, "partly_crystallised": false, "strongest_bragg_peak_of_the_cations": 0.314, "barriers_ev": {"electrons": null, "holes": 0.255}, "r2scan_gap_at_one_k_point_ev": 0.758, "largest_force_left_ev_angstrom": 0.399, "structure_from_learned_potential": {"lattice_angstrom": [[9.567, 5.524, 0.0], [-9.567, 5.524, 0.0], [0.0, 0.0, 47.805]], "sites_fractional": [["Ga", 0.0031, 0.4993, 0.5902], ["Ga", 0.168, 0.8312, 0.588], ["Ga", 0.0017, 0.001, 0.5857], ["Ga", 0.1629, 0.3304, 0.585], ["Ga", 0.332, 0.667, 0.5881], ["Ga", 0.3325, 0.1671, 0.5871], ["Ga", 0.4982, 0.4966, 0.5879], ["Ga", 0.6659, 0.8317, 0.5849], ["Ga", 0.5051, 0.9995, 0.5855], ["Ga", 0.6675, 0.334, 0.5854], ["Ga", 0.8352, 0.6666, 0.5869], ["Ga", 0.8331, 0.1639, 0.5852], ["N", 0.1673, 0.6667, 0.5738], ["N", 0.336, 0.9999, 0.5748], ["N", 0.1669, 0.1643, 0.5728], ["N", 0.3327, 0.4989, 0.5745], ["N", 0.5001, 0.8318, 0.573], ["N", 0.4986, 0.3323, 0.5734], ["N", 0.6656, 0.6639, 0.5742], ["N", 0.8344, 0.9968, 0.5725], ["N", 0.6679, 0.1669, 0.5727], ["N", 0.8352, 0.5013, 0.5737], ["N", 0.0019, 0.8344, 0.5743], ["N", 0.9979, 0.3318, 0.5728], ["Ga", 0.1663, 0.666, 0.5332], ["Ga", 0.3333, 0.9997, 0.533], ["Ga", 0.1669, 0.1664, 0.532], ["Ga", 0.3336, 0.5005, 0.533], ["Ga", 0.4992, 0.8326, 0.5322], ["Ga", 0.4998, 0.3334, 0.5325], ["Ga", 0.6665, 0.6657, 0.5327], ["Ga", 0.8338, 0.9998, 0.5318], ["Ga", 0.667, 0.1669, 0.5319], ["Ga", 0.8347, 0.5004, 0.533], ["Ga", 0.0005, 0.8332, 0.5327], ["Ga", 0.9997, 0.3342, 0.5324], ["N", 0.0, 0.5, 0.5192], ["N", 0.1667, 0.8333, 0.5192], ["N", 0.0, 0.0, 0.5192], ["N", 0.1667, 0.3333, 0.5192], ["N", 0.3333, 0.6667, 0.5192], ["N", 0.3333, 0.1667, 0.5192], ["N", 0.5, 0.5, 0.5192], ["N", 0.6667, 0.8333, 0.5192], ["N", 0.5, 0.0, 0.5192], ["N", 0.6667, 0.3333, 0.5192], ["N", 0.8333, 0.6667, 0.5192], ["N", 0.8333, 0.1667, 0.5192], ["Ga", 0.0, 0.5, 0.4783], ["Ga", 0.1667, 0.8333, 0.4783], ["Ga", 0.0, 0.0, 0.4783], ["Ga", 0.1667, 0.3333, 0.4783], ["Ga", 0.3333, 0.6667, 0.4783], ["Ga", 0.3333, 0.1667, 0.4783], ["Ga", 0.5, 0.5, 0.4783], ["Ga", 0.6667, 0.8333, 0.4783], ["Ga", 0.5, 0.0, 0.4783], ["Ga", 0.6667, 0.3333, 0.4783], ["Ga", 0.8333, 0.6667, 0.4783], ["Ga", 0.8333, 0.1667, 0.4783], ["N", 0.1667, 0.6667, 0.4649], ["N", 0.3333, 1.0, 0.4649], ["N", 0.1667, 0.1667, 0.4649], ["N", 0.3333, 0.5, 0.4649], ["N", 0.5, 0.8333, 0.4649], ["N", 0.5, 0.3333, 0.4649], ["N", 0.6667, 0.6667, 0.4649], ["N", 0.8333, 1.0, 0.4649], ["N", 0.6667, 0.1667, 0.4649], ["N", 0.8333, 0.5, 0.4649], ["N", 0.0, 0.8333, 0.4649], ["N", 1.0, 0.3333, 0.4649], ["Ga", 0.1667, 0.6667, 0.4239], ["Ga", 0.3333, 1.0, 0.4239], ["Ga", 0.1667, 0.1667, 0.4239], ["Ga", 0.3333, 0.5, 0.4239], ["Ga", 0.5, 0.8333, 0.4239], ["Ga", 0.5, 0.3333, 0.4239], ["Ga", 0.6667, 0.6667, 0.4239], ["Ga", 0.8333, 1.0, 0.4239], ["Ga", 0.6667, 0.1667, 0.4239], ["Ga", 0.8333, 0.5, 0.4239], ["Ga", 0.0, 0.8333, 0.4239], ["Ga", 1.0, 0.3333, 0.4239], ["N", 0.0, 0.5, 0.4105], ["N", 0.1667, 0.8333, 0.4105], ["N", 0.0, 0.0, 0.4105], ["N", 0.1667, 0.3333, 0.4105], ["N", 0.3333, 0.6667, 0.4105], ["N", 0.3333, 0.1667, 0.4105], ["N", 0.5, 0.5, 0.4105], ["N", 0.6667, 0.8333, 0.4105], ["N", 0.5, 0.0, 0.4105], ["N", 0.6667, 0.3333, 0.4105], ["N", 0.8333, 0.6667, 0.4105], ["N", 0.8333, 0.1667, 0.4105], ["Ga", 0.0, 0.5, 0.3696], ["Ga", 0.1667, 0.8333, 0.3696], ["Ga", 0.0, 0.0, 0.3696], ["Ga", 0.1667, 0.3333, 0.3696], ["Ga", 0.3333, 0.6667, 0.3696], ["Ga", 0.3333, 0.1667, 0.3696], ["Ga", 0.5, 0.5, 0.3696], ["Ga", 0.6667, 0.8333, 0.3696], ["Ga", 0.5, 0.0, 0.3696], ["Ga", 0.6667, 0.3333, 0.3696], ["Ga", 0.8333, 0.6667, 0.3696], ["Ga", 0.8333, 0.1667, 0.3696], ["N", 0.1667, 0.6667, 0.3562], ["N", 0.3333, 1.0, 0.3562], ["N", 0.1667, 0.1667, 0.3562], ["N", 0.3333, 0.5, 0.3562], ["N", 0.5, 0.8333, 0.3562], ["N", 0.5, 0.3333, 0.3562], ["N", 0.6667, 0.6667, 0.3562], ["N", 0.8333, 1.0, 0.3562], ["N", 0.6667, 0.1667, 0.3562], ["N", 0.8333, 0.5, 0.3562], ["N", 0.0, 0.8333, 0.3562], ["N", 1.0, 0.3333, 0.3562], ["H", 0.3333, 1.0, 0.3349], ["H", 0.1667, 0.1667, 0.3349], ["H", 0.3333, 0.5, 0.3349], ["H", 0.5, 0.8333, 0.3349], ["H", 0.6667, 0.6667, 0.3349], ["H", 0.6667, 0.1667, 0.3349], ["H", 0.8333, 0.5, 0.3349], ["H", 0.0, 0.8333, 0.3349], ["H", 1.0, 0.3333, 0.3349], ["Ga", 0.9977, 0.4977, 0.0006], ["Ga", 0.1673, 0.827, 0.9975], ["Ga", 0.9999, 0.9986, 0.9991], ["Ga", 0.1632, 0.3318, 0.9999], ["Ga", 0.3341, 0.6637, 0.0026], ["Ga", 0.3369, 0.1692, 0.0022], ["Ga", 0.5006, 0.5018, 0.0016], ["Ga", 0.6671, 0.8321, 0.002], ["Ga", 0.4965, 0.9963, 0.9982], ["Ga", 0.6666, 0.3327, 0.0033], ["Ga", 0.8313, 0.6647, 0.0011], ["Ga", 0.8306, 0.1645, 0.9985], ["N", 0.1662, 0.664, 0.0136], ["N", 0.3297, 0.9973, 0.0124], ["N", 0.1673, 0.1666, 0.013], ["N", 0.3316, 0.4962, 0.0137], ["N", 0.5003, 0.8325, 0.014], ["N", 0.5002, 0.3352, 0.0151], ["N", 0.6669, 0.6653, 0.0149], ["N", 0.8343, 0.0003, 0.0132], ["N", 0.6633, 0.1624, 0.0128], ["N", 0.8329, 0.5007, 0.0145], ["N", 0.0022, 0.8309, 0.0115], ["N", 0.9969, 0.3295, 0.0133], ["Ga", 0.1662, 0.6667, 0.0544], ["Ga", 0.3328, 0.9989, 0.0539], ["Ga", 0.1665, 0.1667, 0.0542], ["Ga", 0.3329, 0.4991, 0.0548], ["Ga", 0.5004, 0.8339, 0.0547], ["Ga", 0.4999, 0.3338, 0.0554], ["Ga", 0.6669, 0.6665, 0.0552], ["Ga", 0.834, 0.0008, 0.0541], ["Ga", 0.6664, 0.165, 0.0541], ["Ga", 0.8338, 0.5006, 0.055], ["Ga", 0.0011, 0.8334, 0.0536], ["Ga", 0.9993, 0.3325, 0.0541], ["N", 0.0, 0.5, 0.0677], ["N", 0.1667, 0.8333, 0.0677], ["N", 0.0, 0.0, 0.0677], ["N", 0.1667, 0.3333, 0.0677], ["N", 0.3333, 0.6667, 0.0677], ["N", 0.3333, 0.1667, 0.0677], ["N", 0.5, 0.5, 0.0677], ["N", 0.6667, 0.8333, 0.0677], ["N", 0.5, 0.0, 0.0677], ["N", 0.6667, 0.3333, 0.0677], ["N", 0.8333, 0.6667, 0.0677], ["N", 0.8333, 0.1667, 0.0677], ["Ga", 0.0, 0.5, 0.1087], ["Ga", 0.1667, 0.8333, 0.1087], ["Ga", 0.0, 0.0, 0.1087], ["Ga", 0.1667, 0.3333, 0.1087], ["Ga", 0.3333, 0.6667, 0.1087], ["Ga", 0.3333, 0.1667, 0.1087], ["Ga", 0.5, 0.5, 0.1087], ["Ga", 0.6667, 0.8333, 0.1087], ["Ga", 0.5, 0.0, 0.1087], ["Ga", 0.6667, 0.3333, 0.1087], ["Ga", 0.8333, 0.6667, 0.1087], ["Ga", 0.8333, 0.1667, 0.1087], ["N", 0.1667, 0.6667, 0.122], ["N", 0.3333, 1.0, 0.122], ["N", 0.1667, 0.1667, 0.122], ["N", 0.3333, 0.5, 0.122], ["N", 0.5, 0.8333, 0.122], ["N", 0.5, 0.3333, 0.122], ["N", 0.6667, 0.6667, 0.122], ["N", 0.8333, 1.0, 0.122], ["N", 0.6667, 0.1667, 0.122], ["N", 0.8333, 0.5, 0.122], ["N", 0.0, 0.8333, 0.122], ["N", 1.0, 0.3333, 0.122], ["Ga", 0.1667, 0.6667, 0.163], ["Ga", 0.3333, 1.0, 0.163], ["Ga", 0.1667, 0.1667, 0.163], ["Ga", 0.3333, 0.5, 0.163], ["Ga", 0.5, 0.8333, 0.163], ["Ga", 0.5, 0.3333, 0.163], ["Ga", 0.6667, 0.6667, 0.163], ["Ga", 0.8333, 1.0, 0.163], ["Ga", 0.6667, 0.1667, 0.163], ["Ga", 0.8333, 0.5, 0.163], ["Ga", 0.0, 0.8333, 0.163], ["Ga", 1.0, 0.3333, 0.163], ["N", 0.0, 0.5, 0.1764], ["N", 0.1667, 0.8333, 0.1764], ["N", 0.0, 0.0, 0.1764], ["N", 0.1667, 0.3333, 0.1764], ["N", 0.3333, 0.6667, 0.1764], ["N", 0.3333, 0.1667, 0.1764], ["N", 0.5, 0.5, 0.1764], ["N", 0.6667, 0.8333, 0.1764], ["N", 0.5, 0.0, 0.1764], ["N", 0.6667, 0.3333, 0.1764], ["N", 0.8333, 0.6667, 0.1764], ["N", 0.8333, 0.1667, 0.1764], ["Ga", 0.0, 0.5, 0.2173], ["Ga", 0.1667, 0.8333, 0.2173], ["Ga", 0.0, 0.0, 0.2173], ["Ga", 0.1667, 0.3333, 0.2173], ["Ga", 0.3333, 0.6667, 0.2173], ["Ga", 0.3333, 0.1667, 0.2173], ["Ga", 0.5, 0.5, 0.2173], ["Ga", 0.6667, 0.8333, 0.2173], ["Ga", 0.5, 0.0, 0.2173], ["Ga", 0.6667, 0.3333, 0.2173], ["Ga", 0.8333, 0.6667, 0.2173], ["Ga", 0.8333, 0.1667, 0.2173], ["N", 0.1667, 0.6667, 0.2307], ["N", 0.3333, 1.0, 0.2307], ["N", 0.1667, 0.1667, 0.2307], ["N", 0.3333, 0.5, 0.2307], ["N", 0.5, 0.8333, 0.2307], ["N", 0.5, 0.3333, 0.2307], ["N", 0.6667, 0.6667, 0.2307], ["N", 0.8333, 1.0, 0.2307], ["N", 0.6667, 0.1667, 0.2307], ["N", 0.8333, 0.5, 0.2307], ["N", 0.0, 0.8333, 0.2307], ["N", 1.0, 0.3333, 0.2307], ["H", 0.3333, 1.0, 0.252], ["H", 0.1667, 0.1667, 0.252], ["H", 0.3333, 0.5, 0.252], ["H", 0.5, 0.8333, 0.252], ["H", 0.6667, 0.6667, 0.252], ["H", 0.6667, 0.1667, 0.252], ["H", 0.8333, 0.5, 0.252], ["H", 0.0, 0.8333, 0.252], ["H", 1.0, 0.3333, 0.252], ["O", 0.1215, 0.1724, 0.8032], ["O", 0.7982, 0.3562, 0.9125], ["Si", 0.9326, 0.4703, 0.8901], ["Mg", 0.4974, 0.1696, 0.6428], ["O", 0.9641, 0.3646, 0.7574], ["Mg", 0.9983, 0.6613, 0.644], ["O", 0.3408, 0.6634, 0.9624], ["Mg", 0.5235, 0.7507, 0.7589], ["O", 0.5589, 0.4134, 0.7801], ["Si", 0.5604, 0.2639, 0.7884], ["Mg", 0.5862, 0.3989, 0.7036], ["O", 0.5013, 0.4907, 0.6273], ["Mg", 0.1014, 0.5902, 0.8313], ["Si", 0.6725, 0.9906, 0.639], ["O", 0.2751, 0.4171, 0.9047], ["O", 0.4508, 0.2604, 0.6781], ["O", 0.0161, 0.0167, 0.9612], ["Mg", 0.374, 0.7409, 0.8068], ["O", 0.5542, 0.5128, 0.7282], ["O", 0.5554, 0.1148, 0.9089], ["O", 0.1588, 0.9022, 0.9046], ["O", 0.648, 0.3484, 0.9647], ["O", 0.8004, 0.6483, 0.9609], ["N", 0.7747, 0.0681, 0.8341], ["Mg", 0.8878, 0.0429, 0.939], ["Mg", 0.8224, 0.4936, 0.945], ["Mg", 0.3285, 0.3256, 0.6491], ["Mg", 0.7163, 0.5315, 0.7519], ["Mg", 0.958, 0.2738, 0.7015], ["Mg", 0.8892, 0.1005, 0.87], ["O", 0.2423, 0.6831, 0.6773], ["Si", 0.6689, 0.6686, 0.9501], ["Mg", 0.8493, 0.0088, 0.7376], ["Si", 0.1115, 0.6503, 0.6981], ["O", 0.8268, 0.6602, 0.7829], ["Si", 0.6281, 0.2802, 0.9033], ["N", 0.6236, 0.2912, 0.8207], ["Mg", 0.203, 0.0816, 0.7792], ["Mg", 0.8548, 0.6881, 0.8611], ["Si", 0.9421, 0.7697, 0.8051], ["N", 0.9948, 0.4734, 0.691], ["N", 0.5397, 0.353, 0.9167], ["N", 0.2498, 0.2232, 0.748], ["N", 0.6526, 0.9627, 0.6735], ["O", 0.3267, 0.1681, 0.6261], ["Si", 0.733, 0.8371, 0.8965], ["Si", 0.0934, 0.9863, 0.8878], ["O", 0.6675, 0.5409, 0.8445], ["O", 0.152, 0.009, 0.8554], ["N", 0.7614, 0.4057, 0.7273], ["Mg", 0.1163, 0.7133, 0.9132], ["Mg", 0.414, 0.7804, 0.8762], ["N", 0.188, 0.151, 0.9043], ["Mg", 0.687, 0.0545, 0.7905], ["Mg", 0.8281, 0.3195, 0.6401], ["Mg", 0.4128, 0.5554, 0.7066], ["O", 0.6602, 0.326, 0.6244], ["O", 0.4511, 0.0827, 0.7169], ["O", 0.6732, 0.8501, 0.6249], ["O", 0.336, 0.7979, 0.9156], ["Mg", 0.3555, 0.0, 0.9188], ["O", 0.1878, 0.5902, 0.7967], ["Mg", 0.7638, 0.2513, 0.8394], ["Mg", 0.4022, 0.4156, 0.7554], ["O", 0.7392, 0.2688, 0.6771], ["Mg", 0.6759, 0.4989, 0.6409], ["O", 0.0658, 0.5084, 0.9099], ["O", 0.6639, 0.8536, 0.7257], ["O", 0.0043, 0.2099, 0.6688], ["Si", 0.1342, 0.2686, 0.8957], ["Si", 0.9914, 0.1644, 0.6376], ["Mg", 0.3257, 0.4996, 0.9429], ["Mg", 0.4538, 0.6209, 0.6477], ["O", 0.6793, 0.8075, 0.9639], ["O", 0.9686, 0.4827, 0.9633], ["N", 0.5144, 0.5097, 0.9597], ["O", 0.3668, 0.217, 0.9624], ["N", 0.1861, 0.0639, 0.694], ["N", 0.2933, 0.7708, 0.8452], ["Mg", 0.6459, 0.5964, 0.8053], ["O", 0.1913, 0.7947, 0.9586], ["Mg", 0.6729, 0.8436, 0.8328], ["Mg", 0.1598, 0.5617, 0.7573], ["N", 0.6623, 0.2124, 0.7702], ["Si", 0.3554, 0.0995, 0.6926], ["Mg", 0.3904, 0.336, 0.8915], ["O", 0.8242, 0.1586, 0.9595], ["Mg", 0.1907, 0.8758, 0.8344], ["O", 0.6788, 0.6955, 0.9165], ["N", 0.8281, 0.1368, 0.6256], ["O", 0.4955, 0.8972, 0.7766], ["Mg", 0.9987, 0.8637, 0.7027], ["Mg", 0.183, 0.0009, 0.6474], ["Mg", 0.2131, 0.2001, 0.8388], ["O", 0.4162, 0.316, 0.8521], ["O", 0.6479, 0.3156, 0.8706], ["O", 0.8356, 0.6772, 0.6266], ["O", 0.9984, 0.016, 0.6289], ["O", 0.1631, 0.8351, 0.627], ["O", 0.3477, 0.6836, 0.6261], ["O", 0.5536, 0.7099, 0.8022], ["O", 0.3533, 0.5705, 0.7459], ["O", 0.3602, 0.006, 0.666], ["Mg", 0.4602, 0.0322, 0.757], ["Mg", 0.6461, 0.0521, 0.9368], ["O", 0.9845, 0.6944, 0.8309], ["Mg", 0.9256, 0.0401, 0.8109], ["O", 0.7293, 0.9645, 0.9133], ["O", 0.0949, 0.248, 0.8628], ["O", 0.0399, 0.7376, 0.6831], ["O", 0.1459, 0.6856, 0.7303], ["Mg", 0.6288, 0.0956, 0.6991], ["N", 0.0013, 0.4924, 0.6287], ["Si", 0.8236, 0.425, 0.6936], ["Si", 0.1336, 0.1188, 0.7246], ["O", 0.8341, 0.8622, 0.6839], ["O", 0.3085, 0.463, 0.6709], ["O", 0.0976, 0.8936, 0.7969], ["O", 0.8494, 0.8297, 0.8223], ["O", 0.9204, 0.6119, 0.8929], ["O", 0.8567, 0.0633, 0.7756], ["Si", 0.582, 0.3694, 0.8452], ["O", 0.9848, 0.2161, 0.9117], ["Mg", 0.1516, 0.4934, 0.6561], ["O", 0.7812, 0.166, 0.7256], ["O", 0.0138, 0.9601, 0.7373], ["O", 0.0244, 0.1797, 0.724], ["Si", 0.6774, 0.841, 0.6916], ["O", 0.6112, 0.7894, 0.8724], ["O", 0.1648, 0.3377, 0.9605], ["O", 0.4012, 0.128, 0.7848], ["Mg", 0.1828, 0.171, 0.9471], ["Mg", 0.8303, 0.8357, 0.6435], ["Mg", 0.9932, 0.3491, 0.9414], ["Si", 0.5142, 0.3544, 0.951], ["Si", 0.3427, 0.8035, 0.9503], ["O", 0.5634, 0.6867, 0.6809], ["O", 0.9315, 0.4157, 0.8589], ["O", 0.5393, 0.0067, 0.6257], ["N", 0.9062, 0.9046, 0.886], ["Mg", 0.3252, 0.8254, 0.6484], ["N", 0.471, 0.9619, 0.9595], ["Mg", 0.0493, 0.2362, 0.7674], ["O", 0.752, 0.5068, 0.6776], ["O", 0.137, 0.2909, 0.6234], ["Si", 0.7981, 0.2934, 0.747]]}, "structure_after_r2scan": {"lattice_angstrom": [[9.567, 5.524, 0.0], [-9.567, 5.524, 0.0], [0.0, 0.0, 47.805]], "sites_fractional": [["Ga", 0.0028, 0.5008, 0.5901], ["Ga", 0.1678, 0.8323, 0.5881], ["Ga", 0.0009, 0.0014, 0.5863], ["Ga", 0.1613, 0.3299, 0.5861], ["Ga", 0.3312, 0.6674, 0.5883], ["Ga", 0.3325, 0.1682, 0.5876], ["Ga", 0.4973, 0.4969, 0.5882], ["Ga", 0.6655, 0.8328, 0.5851], ["Ga", 0.5045, 0.0004, 0.5858], ["Ga", 0.6671, 0.3345, 0.5856], ["Ga", 0.8346, 0.6672, 0.5868], ["Ga", 0.833, 0.1648, 0.5858], ["N", 0.1675, 0.6681, 0.5736], ["N", 0.3361, 0.0011, 0.5747], ["N", 0.1663, 0.165, 0.5731], ["N", 0.3311, 0.4984, 0.5748], ["N", 0.4994, 0.8324, 0.573], ["N", 0.4984, 0.3332, 0.5734], ["N", 0.6647, 0.6649, 0.5741], ["N", 0.8342, 0.9978, 0.5726], ["N", 0.668, 0.1674, 0.5728], ["N", 0.8345, 0.5019, 0.5735], ["N", 0.0016, 0.8354, 0.5742], ["N", 0.9978, 0.3321, 0.573], ["Ga", 0.1664, 0.6664, 0.5333], ["Ga", 0.3333, 1.0, 0.5332], ["Ga", 0.1668, 0.1666, 0.5325], ["Ga", 0.3332, 0.5002, 0.5333], ["Ga", 0.4991, 0.8327, 0.5324], ["Ga", 0.4996, 0.3335, 0.5328], ["Ga", 0.6663, 0.6658, 0.5329], ["Ga", 0.8339, 0.0001, 0.5321], ["Ga", 0.667, 0.167, 0.5322], ["Ga", 0.8345, 0.5005, 0.533], ["Ga", 0.0005, 0.8335, 0.5329], ["Ga", 0.9998, 0.3342, 0.5327], ["N", 0.0, 0.5, 0.5192], ["N", 0.1667, 0.8333, 0.5192], ["N", 0.0, 0.0, 0.5192], ["N", 0.1667, 0.3333, 0.5192], ["N", 0.3333, 0.6667, 0.5192], ["N", 0.3333, 0.1667, 0.5192], ["N", 0.5, 0.5, 0.5192], ["N", 0.6667, 0.8333, 0.5192], ["N", 0.5, 0.0, 0.5192], ["N", 0.6667, 0.3333, 0.5192], ["N", 0.8333, 0.6667, 0.5192], ["N", 0.8333, 0.1667, 0.5192], ["Ga", 0.0, 0.5, 0.4783], ["Ga", 0.1667, 0.8333, 0.4783], ["Ga", 0.0, 0.0, 0.4783], ["Ga", 0.1667, 0.3333, 0.4783], ["Ga", 0.3333, 0.6667, 0.4783], ["Ga", 0.3333, 0.1667, 0.4783], ["Ga", 0.5, 0.5, 0.4783], ["Ga", 0.6667, 0.8333, 0.4783], ["Ga", 0.5, 0.0, 0.4783], ["Ga", 0.6667, 0.3333, 0.4783], ["Ga", 0.8333, 0.6667, 0.4783], ["Ga", 0.8333, 0.1667, 0.4783], ["N", 0.1667, 0.6667, 0.4649], ["N", 0.3333, 1.0, 0.4649], ["N", 0.1667, 0.1667, 0.4649], ["N", 0.3333, 0.5, 0.4649], ["N", 0.5, 0.8333, 0.4649], ["N", 0.5, 0.3333, 0.4649], ["N", 0.6667, 0.6667, 0.4649], ["N", 0.8333, 1.0, 0.4649], ["N", 0.6667, 0.1667, 0.4649], ["N", 0.8333, 0.5, 0.4649], ["N", 0.0, 0.8333, 0.4649], ["N", 1.0, 0.3333, 0.4649], ["Ga", 0.1667, 0.6667, 0.4239], ["Ga", 0.3333, 1.0, 0.4239], ["Ga", 0.1667, 0.1667, 0.4239], ["Ga", 0.3333, 0.5, 0.4239], ["Ga", 0.5, 0.8333, 0.4239], ["Ga", 0.5, 0.3333, 0.4239], ["Ga", 0.6667, 0.6667, 0.4239], ["Ga", 0.8333, 1.0, 0.4239], ["Ga", 0.6667, 0.1667, 0.4239], ["Ga", 0.8333, 0.5, 0.4239], ["Ga", 0.0, 0.8333, 0.4239], ["Ga", 1.0, 0.3333, 0.4239], ["N", 0.0, 0.5, 0.4105], ["N", 0.1667, 0.8333, 0.4105], ["N", 0.0, 0.0, 0.4105], ["N", 0.1667, 0.3333, 0.4105], ["N", 0.3333, 0.6667, 0.4105], ["N", 0.3333, 0.1667, 0.4105], ["N", 0.5, 0.5, 0.4105], ["N", 0.6667, 0.8333, 0.4105], ["N", 0.5, 0.0, 0.4105], ["N", 0.6667, 0.3333, 0.4105], ["N", 0.8333, 0.6667, 0.4105], ["N", 0.8333, 0.1667, 0.4105], ["Ga", 0.0, 0.5, 0.3696], ["Ga", 0.1667, 0.8333, 0.3696], ["Ga", 0.0, 0.0, 0.3696], ["Ga", 0.1667, 0.3333, 0.3696], ["Ga", 0.3333, 0.6667, 0.3696], ["Ga", 0.3333, 0.1667, 0.3696], ["Ga", 0.5, 0.5, 0.3696], ["Ga", 0.6667, 0.8333, 0.3696], ["Ga", 0.5, 0.0, 0.3696], ["Ga", 0.6667, 0.3333, 0.3696], ["Ga", 0.8333, 0.6667, 0.3696], ["Ga", 0.8333, 0.1667, 0.3696], ["N", 0.1667, 0.6667, 0.3562], ["N", 0.3333, 1.0, 0.3562], ["N", 0.1667, 0.1667, 0.3562], ["N", 0.3333, 0.5, 0.3562], ["N", 0.5, 0.8333, 0.3562], ["N", 0.5, 0.3333, 0.3562], ["N", 0.6667, 0.6667, 0.3562], ["N", 0.8333, 1.0, 0.3562], ["N", 0.6667, 0.1667, 0.3562], ["N", 0.8333, 0.5, 0.3562], ["N", 0.0, 0.8333, 0.3562], ["N", 1.0, 0.3333, 0.3562], ["H", 0.3333, 1.0, 0.3349], ["H", 0.1667, 0.1667, 0.3349], ["H", 0.3333, 0.5, 0.3349], ["H", 0.5, 0.8333, 0.3349], ["H", 0.6667, 0.6667, 0.3349], ["H", 0.6667, 0.1667, 0.3349], ["H", 0.8333, 0.5, 0.3349], ["H", 0.0, 0.8333, 0.3349], ["H", 1.0, 0.3333, 0.3349], ["Ga", 0.999, 0.5001, 0.0005], ["Ga", 0.1688, 0.831, 0.9979], ["Ga", 0.0004, 0.0017, 0.9986], ["Ga", 0.1637, 0.3345, 0.9993], ["Ga", 0.3338, 0.6668, 0.0018], ["Ga", 0.3377, 0.1722, 0.0019], ["Ga", 0.5015, 0.5052, 0.001], ["Ga", 0.667, 0.8348, 0.0018], ["Ga", 0.4965, 0.9987, 0.9975], ["Ga", 0.6676, 0.3361, 0.0025], ["Ga", 0.8319, 0.6678, 0.0009], ["Ga", 0.8317, 0.1678, 0.9979], ["N", 0.1667, 0.6664, 0.0138], ["N", 0.3315, 0.0014, 0.0127], ["N", 0.1682, 0.1695, 0.0129], ["N", 0.3323, 0.4995, 0.0134], ["N", 0.5002, 0.8347, 0.0138], ["N", 0.5014, 0.3385, 0.0148], ["N", 0.6675, 0.668, 0.0148], ["N", 0.8345, 0.0029, 0.013], ["N", 0.6641, 0.1657, 0.0124], ["N", 0.8334, 0.5035, 0.0143], ["N", 0.0026, 0.834, 0.0116], ["N", 0.9978, 0.3315, 0.0133], ["Ga", 0.1663, 0.6668, 0.0543], ["Ga", 0.3332, 0.9996, 0.0537], ["Ga", 0.1665, 0.1672, 0.0539], ["Ga", 0.3328, 0.4995, 0.0544], ["Ga", 0.5002, 0.8341, 0.0544], ["Ga", 0.5001, 0.3342, 0.0551], ["Ga", 0.6669, 0.6667, 0.055], ["Ga", 0.834, 0.0012, 0.0538], ["Ga", 0.6663, 0.1654, 0.0537], ["Ga", 0.8337, 0.5009, 0.0548], ["Ga", 0.0011, 0.8338, 0.0534], ["Ga", 0.9994, 0.3325, 0.0539], ["N", 0.0, 0.5, 0.0677], ["N", 0.1667, 0.8333, 0.0677], ["N", 0.0, 0.0, 0.0677], ["N", 0.1667, 0.3333, 0.0677], ["N", 0.3333, 0.6667, 0.0677], ["N", 0.3333, 0.1667, 0.0677], ["N", 0.5, 0.5, 0.0677], ["N", 0.6667, 0.8333, 0.0677], ["N", 0.5, 0.0, 0.0677], ["N", 0.6667, 0.3333, 0.0677], ["N", 0.8333, 0.6667, 0.0677], ["N", 0.8333, 0.1667, 0.0677], ["Ga", 0.0, 0.5, 0.1087], ["Ga", 0.1667, 0.8333, 0.1087], ["Ga", 0.0, 0.0, 0.1087], ["Ga", 0.1667, 0.3333, 0.1087], ["Ga", 0.3333, 0.6667, 0.1087], ["Ga", 0.3333, 0.1667, 0.1087], ["Ga", 0.5, 0.5, 0.1087], ["Ga", 0.6667, 0.8333, 0.1087], ["Ga", 0.5, 0.0, 0.1087], ["Ga", 0.6667, 0.3333, 0.1087], ["Ga", 0.8333, 0.6667, 0.1087], ["Ga", 0.8333, 0.1667, 0.1087], ["N", 0.1667, 0.6667, 0.122], ["N", 0.3333, 1.0, 0.122], ["N", 0.1667, 0.1667, 0.122], ["N", 0.3333, 0.5, 0.122], ["N", 0.5, 0.8333, 0.122], ["N", 0.5, 0.3333, 0.122], ["N", 0.6667, 0.6667, 0.122], ["N", 0.8333, 1.0, 0.122], ["N", 0.6667, 0.1667, 0.122], ["N", 0.8333, 0.5, 0.122], ["N", 0.0, 0.8333, 0.122], ["N", 1.0, 0.3333, 0.122], ["Ga", 0.1667, 0.6667, 0.163], ["Ga", 0.3333, 1.0, 0.163], ["Ga", 0.1667, 0.1667, 0.163], ["Ga", 0.3333, 0.5, 0.163], ["Ga", 0.5, 0.8333, 0.163], ["Ga", 0.5, 0.3333, 0.163], ["Ga", 0.6667, 0.6667, 0.163], ["Ga", 0.8333, 1.0, 0.163], ["Ga", 0.6667, 0.1667, 0.163], ["Ga", 0.8333, 0.5, 0.163], ["Ga", 0.0, 0.8333, 0.163], ["Ga", 1.0, 0.3333, 0.163], ["N", 0.0, 0.5, 0.1764], ["N", 0.1667, 0.8333, 0.1764], ["N", 0.0, 0.0, 0.1764], ["N", 0.1667, 0.3333, 0.1764], ["N", 0.3333, 0.6667, 0.1764], ["N", 0.3333, 0.1667, 0.1764], ["N", 0.5, 0.5, 0.1764], ["N", 0.6667, 0.8333, 0.1764], ["N", 0.5, 0.0, 0.1764], ["N", 0.6667, 0.3333, 0.1764], ["N", 0.8333, 0.6667, 0.1764], ["N", 0.8333, 0.1667, 0.1764], ["Ga", 0.0, 0.5, 0.2173], ["Ga", 0.1667, 0.8333, 0.2173], ["Ga", 0.0, 0.0, 0.2173], ["Ga", 0.1667, 0.3333, 0.2173], ["Ga", 0.3333, 0.6667, 0.2173], ["Ga", 0.3333, 0.1667, 0.2173], ["Ga", 0.5, 0.5, 0.2173], ["Ga", 0.6667, 0.8333, 0.2173], ["Ga", 0.5, 0.0, 0.2173], ["Ga", 0.6667, 0.3333, 0.2173], ["Ga", 0.8333, 0.6667, 0.2173], ["Ga", 0.8333, 0.1667, 0.2173], ["N", 0.1667, 0.6667, 0.2307], ["N", 0.3333, 1.0, 0.2307], ["N", 0.1667, 0.1667, 0.2307], ["N", 0.3333, 0.5, 0.2307], ["N", 0.5, 0.8333, 0.2307], ["N", 0.5, 0.3333, 0.2307], ["N", 0.6667, 0.6667, 0.2307], ["N", 0.8333, 1.0, 0.2307], ["N", 0.6667, 0.1667, 0.2307], ["N", 0.8333, 0.5, 0.2307], ["N", 0.0, 0.8333, 0.2307], ["N", 1.0, 0.3333, 0.2307], ["H", 0.3333, 1.0, 0.252], ["H", 0.1667, 0.1667, 0.252], ["H", 0.3333, 0.5, 0.252], ["H", 0.5, 0.8333, 0.252], ["H", 0.6667, 0.6667, 0.252], ["H", 0.6667, 0.1667, 0.252], ["H", 0.8333, 0.5, 0.252], ["H", 0.0, 0.8333, 0.252], ["H", 1.0, 0.3333, 0.252], ["O", 0.1253, 0.1884, 0.8], ["O", 0.7991, 0.3727, 0.9118], ["Si", 0.9309, 0.4771, 0.8882], ["Mg", 0.5006, 0.175, 0.6442], ["O", 0.9597, 0.3777, 0.7594], ["Mg", 0.9975, 0.6643, 0.6443], ["O", 0.3373, 0.668, 0.9618], ["Mg", 0.5175, 0.7541, 0.7587], ["O", 0.5573, 0.417, 0.7794], ["Si", 0.5607, 0.2689, 0.7885], ["Mg", 0.5856, 0.3993, 0.7042], ["O", 0.5005, 0.4923, 0.6274], ["Mg", 0.0933, 0.5927, 0.831], ["Si", 0.6713, 0.9926, 0.6392], ["O", 0.2747, 0.4233, 0.9041], ["O", 0.4505, 0.2653, 0.6782], ["O", 0.0181, 0.0257, 0.961], ["Mg", 0.3725, 0.7472, 0.8076], ["O", 0.557, 0.5212, 0.7273], ["O", 0.5601, 0.1238, 0.9085], ["O", 0.1659, 0.9121, 0.9019], ["O", 0.6516, 0.358, 0.964], ["O", 0.8013, 0.6547, 0.961], ["N", 0.773, 0.0717, 0.8334], ["Mg", 0.8928, 0.0528, 0.9378], ["Mg", 0.8332, 0.5072, 0.9449], ["Mg", 0.3249, 0.3214, 0.6514], ["Mg", 0.7164, 0.5377, 0.7512], ["Mg", 0.9765, 0.287, 0.702], ["Mg", 0.8905, 0.1086, 0.869], ["O", 0.2429, 0.6911, 0.6773], ["Si", 0.6699, 0.6743, 0.9498], ["Mg", 0.8545, 0.0234, 0.737], ["Si", 0.1109, 0.6555, 0.698], ["O", 0.8225, 0.6706, 0.7814], ["Si", 0.6282, 0.2889, 0.9028], ["N", 0.6314, 0.3049, 0.8201], ["Mg", 0.2105, 0.0934, 0.7774], ["Mg", 0.8553, 0.7004, 0.8583], ["Si", 0.9407, 0.7784, 0.8032], ["N", 0.996, 0.4779, 0.6903], ["N", 0.5338, 0.3545, 0.9163], ["N", 0.2903, 0.2101, 0.7419], ["N", 0.6495, 0.9643, 0.6734], ["O", 0.3275, 0.1704, 0.6262], ["Si", 0.7365, 0.8441, 0.8962], ["Si", 0.0953, 0.9949, 0.8863], ["O", 0.6672, 0.5511, 0.8434], ["O", 0.1503, 0.0193, 0.8535], ["N", 0.7614, 0.4102, 0.7269], ["Mg", 0.1456, 0.7269, 0.8964], ["Mg", 0.4247, 0.7938, 0.8761], ["N", 0.1858, 0.1574, 0.9034], ["Mg", 0.6815, 0.0569, 0.7901], ["Mg", 0.8295, 0.3237, 0.6407], ["Mg", 0.4105, 0.5569, 0.7066], ["O", 0.6608, 0.3286, 0.6243], ["O", 0.4539, 0.0817, 0.7161], ["O", 0.6723, 0.8525, 0.6248], ["O", 0.3401, 0.8066, 0.9151], ["Mg", 0.358, 0.0092, 0.9188], ["O", 0.1883, 0.6005, 0.797], ["Mg", 0.7617, 0.2544, 0.8389], ["Mg", 0.403, 0.4106, 0.7536], ["O", 0.7358, 0.2712, 0.677], ["Mg", 0.6745, 0.5001, 0.6412], ["O", 0.0659, 0.517, 0.9076], ["O", 0.6645, 0.863, 0.7257], ["O", 0.9952, 0.1895, 0.6707], ["Si", 0.1339, 0.276, 0.8944], ["Si", 0.9879, 0.1615, 0.6386], ["Mg", 0.3263, 0.5065, 0.9421], ["Mg", 0.4521, 0.6205, 0.6479], ["O", 0.6771, 0.8106, 0.9639], ["O", 0.9697, 0.4835, 0.9636], ["N", 0.5156, 0.5156, 0.9593], ["O", 0.3681, 0.2233, 0.9625], ["N", 0.1832, 0.0681, 0.6914], ["N", 0.2736, 0.7687, 0.8497], ["Mg", 0.6399, 0.6007, 0.8042], ["O", 0.1949, 0.8072, 0.9601], ["Mg", 0.6763, 0.8504, 0.8325], ["Mg", 0.1593, 0.5692, 0.7575], ["N", 0.657, 0.2139, 0.7692], ["Si", 0.3546, 0.1045, 0.6935], ["Mg", 0.3884, 0.3397, 0.8902], ["O", 0.8265, 0.1642, 0.959], ["Mg", 0.1885, 0.8848, 0.8327], ["O", 0.6831, 0.7024, 0.9163], ["N", 0.827, 0.1391, 0.6261], ["O", 0.4872, 0.9001, 0.7768], ["Mg", 0.9968, 0.8707, 0.7018], ["Mg", 0.186, 0.0021, 0.6482], ["Mg", 0.2171, 0.2127, 0.8364], ["O", 0.4178, 0.3246, 0.8507], ["O", 0.6469, 0.3252, 0.8703], ["O", 0.8337, 0.678, 0.6261], ["O", 0.9941, 0.0146, 0.6282], ["O", 0.164, 0.8371, 0.6269], ["O", 0.3434, 0.6817, 0.6263], ["O", 0.5503, 0.7178, 0.8027], ["O", 0.3484, 0.5673, 0.746], ["O", 0.3614, 0.0115, 0.6662], ["Mg", 0.4538, 0.0397, 0.757], ["Mg", 0.6476, 0.0569, 0.9364], ["O", 0.9844, 0.7024, 0.8283], ["Mg", 0.9281, 0.0461, 0.8097], ["O", 0.7299, 0.9686, 0.9133], ["O", 0.097, 0.2549, 0.8614], ["O", 0.038, 0.7414, 0.6831], ["O", 0.1456, 0.6909, 0.7302], ["Mg", 0.6334, 0.0997, 0.6998], ["N", 0.0012, 0.4965, 0.6284], ["Si", 0.8236, 0.4273, 0.6934], ["Si", 0.1451, 0.1291, 0.7232], ["O", 0.8282, 0.86, 0.6835], ["O", 0.3041, 0.4644, 0.6708], ["O", 0.0942, 0.9052, 0.7949], ["O", 0.8508, 0.8382, 0.8215], ["O", 0.9299, 0.6241, 0.8872], ["O", 0.8536, 0.0706, 0.7753], ["Si", 0.5848, 0.3796, 0.8444], ["O", 0.9838, 0.224, 0.9102], ["Mg", 0.1593, 0.5097, 0.6549], ["O", 0.7947, 0.1785, 0.7254], ["O", 0.0117, 0.9759, 0.7351], ["O", 0.0577, 0.2156, 0.7277], ["Si", 0.6744, 0.8438, 0.6917], ["O", 0.6132, 0.7962, 0.8722], ["O", 0.1666, 0.3433, 0.9601], ["O", 0.4011, 0.1312, 0.7879], ["Mg", 0.1854, 0.1776, 0.9461], ["Mg", 0.8277, 0.8353, 0.6434], ["Mg", 0.9966, 0.3582, 0.9399], ["Si", 0.5155, 0.3604, 0.9506], ["Si", 0.3384, 0.8089, 0.9499], ["O", 0.5581, 0.6903, 0.6813], ["O", 0.9288, 0.4146, 0.8577], ["O", 0.5378, 0.007, 0.6256], ["N", 0.9076, 0.9135, 0.8849], ["Mg", 0.3316, 0.8342, 0.6489], ["N", 0.4724, 0.9668, 0.9589], ["Mg", 0.034, 0.2505, 0.7693], ["O", 0.753, 0.5098, 0.6773], ["O", 0.1312, 0.2902, 0.6244], ["Si", 0.7969, 0.3, 0.7471]]}, "definitions": "The barrier for holes is the channel's valence edge less the insulator's, and that for electrons is the insulator's conduction edge less the channel's. By our own rule, the glass's valence edge passes over one filled level for every 20 anions, which in oxides usually puts it 0.2 to 0.7 eV under the highest, and with nitrogen can put it further. Its conduction edge passes over up to as many empty levels that are spread over fewer than ten atoms.", "run_times": ["r²SCAN and HSE06 on the channel's crystal (4 atoms): 11 s on 16 vCPUs (Intel Xeon).", "melt, quench and vibrations of the glass with PET-MAD, 6 runs (131 atoms): 1,173 to 3,138 s each on 4 vCPUs (AMD EPYC, Intel Xeon).", "r²SCAN relaxation of the glass in the DFT code, 6 runs (131 atoms): 105 to 505 s each on 16 vCPUs (AMD EPYC, Intel Xeon).", "levels of the glass in the DFT code, once with HSE06 and twice with dielectric-dependent PBE0, 6 runs (131 atoms): 278 to 562 s each on 16 vCPUs (AMD EPYC, Intel Xeon).", "melt and quench of the insulator on the channel with PET-MAD, 10 runs (314 atoms): 866 to 1,285 s each on 16 vCPUs (AMD EPYC, Intel Xeon).", "r²SCAN relaxation of the stack in the DFT code, 10 runs (404 atoms): 358 to 999 s each on 16 vCPUs (AMD EPYC, Intel Xeon)."]}